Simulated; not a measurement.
{"formula": "TiNb3Sn2B2", "space_group": "P3m1", "property": "orbital make-up of the electronic states", "method": {"name": "r²SCAN, with Löwdin's projections of the states", "program": "our DFT code", "known_error": "In our tests on 61 crystals, our DFT code and VASP agreed within 0.05 eV on a centre and 1 point on a share nine times in ten, but another choice of orbitals often changes a share by 10 to 60% of itself, and typically moves a centre by 0.1 eV, or by 0.3 for an early metal's d and 0.7 for a metal's p."}, "notes": ["Our DFT code projects the states on free atoms' orbitals, made orthogonal by Löwdin's method, and our own script averages over energy, so counts and shares are approximate.", "A shell's centre is the mean energy of the middle 80% of its filled states, over all its element's atoms, and its marks are the means around their 10% and 90% points. Its count includes its share of the bonds, so a formally empty shell has one too.", "Energies are from the Fermi level, and states are counted down to −17 eV. A shell may have gaps between its marks, so its centre is a mean and needn't be a level. Weight in a distant band can pull a mark far out, and the centre too.", "Densities of states are of both spins, and are converged to about 5%, except beside narrow peaks and in dips. Those at the Fermi level are averaged over about 0.1 eV, so beside a steep edge they take in its tail.", "The rest of the states lies in shells that aren't named, such as most elements' outer s, or in no orbital, as between the atoms. Most metals' empty p shells aren't projected on, so their neighbours' counts and shares take in part of that weight.", "These states are calculated without spin–orbit coupling, which would split Sn 5p."], "structure": {"cell": {"a": 3.274, "c": 14.012}, "sites": [["Ti", "1a", 0, 0, 0], ["Nb", "1a", 0, 0, 0.3259], ["Nb", "1b", "1/3", "2/3", 0.5024], ["Nb", "1b", "1/3", "2/3", 0.8293], ["Sn", "1a", 0, 0, 0.6655], ["Sn", "1b", "1/3", "2/3", 0.1621], ["B", "1c", "2/3", "1/3", 0.414], ["B", "1c", "2/3", "1/3", 0.9171]], "relaxed_in": "r²SCAN", "starting_structure": "a calculated one from the Open Quantum Materials Database"}, "values": {"filled_shells": {"Ti 3d": {"electrons_per_atom": 2.8, "centre_eV": -2.03, "lower_mark_eV": -5.2, "upper_mark_eV": -0.6}, "Nb 4d": {"electrons_per_atom": 4.2, "centre_eV": -2.76, "lower_mark_eV": -6.4, "upper_mark_eV": -0.8}, "Sn 5s": {"electrons_per_atom": 1.4, "centre_eV": -7.79, "lower_mark_eV": -10.5, "upper_mark_eV": -3.6}, "Sn 5p": {"electrons_per_atom": 2.7, "centre_eV": -3.39, "lower_mark_eV": -7.7, "upper_mark_eV": -1.4}, "B 2p": {"electrons_per_atom": 2.5, "centre_eV": -2.91, "lower_mark_eV": -4.7, "upper_mark_eV": -1.7}}, "states_at_the_fermi_level_per_eV_per_atom": 0.48, "mean_states_per_eV_per_atom_in_ranges_from_the_fermi_level": {"−1.5 to 0 eV": 0.37, "−0.3 to 0 eV": 0.36, "0 to 0.3 eV": 0.51, "0 to 1.5 eV": 0.64}, "shares_at_the_fermi_level_percent": {"Nb 4d": 60, "Ti 3d": 21, "Sn 5p": 11, "B 2p": 4, "Sn 5s": 1, "the rest": 3}, "states_at_the_fermi_level_per_eV_per_atom_of_its_element": {"Ti 3d": 0.81, "Nb 4d": 0.76, "Sn 5s": 0.016, "Sn 5p": 0.22, "B 2p": 0.075}}, "ground_state": {"method": "r²SCAN", "program": "our DFT code", "energy_above_hull_meV_per_atom": 49, "magnetic_order": "none"}, "repeats": [{"of": "the analysis of the shells", "report": ["Our own script projected VASP's r²SCAN states of our DFT code's structure on free atoms' orbitals, made orthogonal by Löwdin's method, so counts and shares are approximate.", "Filled states per atom, of the shells that this analysis covers, with their centre, and in brackets their mean energies around the 10% and the 90% mark: Ti 3d, 2.8 electrons at −2.03 eV (−5.25 to −0.55); Nb 4d, 4.2 electrons at −2.77 eV (−6.40 to −0.75); Sn 5s, 1.4 electrons at −7.77 eV (−10.46 to −3.54); Sn 5p, 2.7 electrons at −3.41 eV (−7.74 to −1.45); B 2p, 2.5 electrons at −2.92 eV (−4.66 to −1.74).", "Energies are from the Fermi level, and states are counted down to −17 eV. A shell may have gaps between its marks, and a little weight in a distant band can pull either one far out."]}, {"of": "the analysis of the Fermi level", "report": ["Our own script projected VASP's r²SCAN states of our DFT code's structure on free atoms' orbitals, made orthogonal by Löwdin's method, so counts and shares are approximate.", "States at the Fermi level, per eV and per atom of each element: Ti 3d 0.817, Nb 4d 0.774, Sn 5s 0.017, Sn 5p 0.220 and B 2p 0.077. So the states there are 21% Ti 3d, 60% Nb 4d, 1% Sn 5s, 11% Sn 5p, 4% B 2p and 3% in other orbitals.", "All the states, of both spins, per eV and atom: 0.486 at the Fermi level. Below it they average 0.360 over 0.3 eV and 0.366 over 1.5 eV, and above it 0.510 and 0.642.", "Within 1.5 eV of the Fermi level, and averaged over about 0.1 eV, that density is highest (0.84) at +1.15 eV. It is lowest (0.24) at −0.30 eV."]}], "notes_on_the_results": {"notes": ["Within 1.5 eV of the Fermi level the density of states, per eV and atom and averaged over about 0.1 eV, is highest (0.85) at +1.15 eV. Within 1.5 eV of the Fermi level it is lowest (0.24) at −0.30 eV."]}, "run_times": {"this_property": ["Our DFT code, r²SCAN single point with density of states (8 atoms, 432 k-points, 2,645-point k-mesh for the density of states): 25 s on 16 vCPUs (AMD EPYC)."]}}